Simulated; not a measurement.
{"formula": "CoTa2F12", "space_group": "P-1", "property": "refractive index and optical absorption", "method": {"name": "r²SCAN+U+rVV10 by independent particles, moved to HSE06's gap, without excitons, local fields, phonons or spin–orbit coupling", "program": "dft", "known_error": "We have no test on magnets, and in our tests on 54 other crystals with direct gaps over 1.2 eV, it missed the refractive index measured below the gap by 3% on average."}, "notes": ["In a magnet one shift for all transitions is crude, and those within an ion's own shell, which colour many such crystals, are missing. Local fields would lower the index and the absorption most for light polarised perpendicular to its layers. In our tests on four layered semiconductors, that index less the one within the layers was 0.2 to 0.6 too high, so a large birefringence may be half the real one, and a small one many times too small or of the wrong sign.", "The onsets share the error of HSE06's gap. In our tests on 44 magnetic insulators of 3d metals, HSE06 missed the measured gap, mostly an edge of absorption, by 0.7 eV on average, and was usually too wide.", "Coordinates of k are in the reciprocal axes of the conventional cell.", "The remaining notes are on the crystal's structure and ground state.", "In our tests on five chlorides and bromides, the gap in r²SCAN with a U was up to 1.5 eV too narrow. We have tested no fluoride, whose gap may be several eV too narrow.", "r²SCAN+U+rVV10 can choose the wrong magnetic order, or give one to a crystal that really has none."], "caution": "The crystal's structure or ground state is in some doubt; see the notes after the results.", "values": {"refractive_index_at_long_wavelengths": 1.57, "electronic_permittivity": 2.46, "refractive_index_at_589_nm": 1.58, "refractive_index_at_589_nm_by_polarisation": {"at 35° from c": 1.57, "at 44° from a": 1.59, "at 25° from b": 1.59}, "birefringence_at_long_wavelengths": 0.018, "birefringence_at_589_nm": 0.019, "abbe_number": 59, "onset_of_direct_absorption_at_1_per_μm_eV": 5.69, "onset_above_band_gap_eV": 0.61, "onset_of_direct_absorption_at_10_per_μm_eV": 7.04, "direct_absorption_at_589_nm_per_μm": 0, "efficiency_of_an_ideal_solar_cell_0.5_μm_thick_by_direct_absorption_percent": 0.0}, "structure": {"cell": {"a": 4.928, "b": 5.356, "c": 8.701, "alpha": 74.64, "beta": 90.34, "gamma": 63.88}, "sites": [["Co", "1a", 0, 0, 0], ["Ta", "2i", 0.2627, 0.5161, 0.7289], ["F", "2i", 0.0299, 0.263, 0.4502], ["F", "2i", 0.0078, 0.7377, 0.8673], ["F", "2i", 0.0664, 0.2644, 0.8028], ["F", "2i", 0.4536, 0.7413, 0.0673], ["F", "2i", 0.4541, 0.7503, 0.7096], ["F", "2i", 0.463, 0.7359, 0.3708]], "relaxed_in": "r²SCAN+U+rVV10 (U = 2.3 eV on Co)", "starting_structure": "a guess, made by putting other elements into another crystal's structure, and relaxing or resizing it with learned potentials"}, "ground_state": {"method": "r²SCAN+U+rVV10", "program": "dft", "energy_above_hull_meV_per_atom": 0, "magnetic_order": "ferromagnetic", "kind_of_order_is_decided_in_this_method": false}, "notes_on_the_results": {"notes": ["Every transition is moved up by 1.13 eV, which makes the least direct gap 5.16 eV, as in HSE06. The band gap in HSE06 is 5.08 eV, and without phonons nothing is absorbed between the two.", "The transition across r²SCAN+U+rVV10's least direct gap, at the zone-boundary point k = (0, 0.5, 0.5), is forbidden or nearly so: its Kane energy 2|p|²/m is under 0.01 eV. No transition at that point up to 3.0 eV higher has a mean Kane energy of 1 eV.", "Direct absorption that is under 1 per μm, but can still matter in a thick piece, begins at the least direct gap of 5.16 eV.", "Some polarisation reaches 1 per μm at 5.67 eV, and at 5.85 eV all of them do, a spread of 0.18 eV. The first polarisation lies at 30° from b and the last at 41° from a, 83° apart.", "Up to 12 eV, the mean ε₂, smoothed, has peaks of 0.34 at 6.0 eV, 0.45 at 7.1 eV, 6.2 at 9.0 eV and 1.5 at 11.6 eV.", "The remaining notes are on the crystal's structure and ground state.", "The magnetic order is undecided, since the lowest states are too close to rank with confidence."]}, "run_times": {"this_property": ["HSE06 single point (15 atoms, 32 k-points, spin-polarised): 49 s on 16 vCPUs (AMD EPYC).", "r²SCAN+U+rVV10 single point with independent-particle optics, 2 runs (15 atoms, 224 k-points, spin-polarised): 79 s (1 k-point for the optics, 41 empty bands) and 15 min (59 empty bands) on 16 vCPUs (AMD EPYC).", "Together these used 4.6 vCPU-hours."]}}